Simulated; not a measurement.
{"material": "amorphous SiO₂/largely crystalline HfO₂ with an oxide layer of 75% Ho and 25% Nb", "family": "dipole layers between amorphous silica and largely crystalline hafnia", "design": {"dopant": "Nb", "codopant": "Ho", "share": 75}, "added_cations_1e14_per_cm2": {"Ho": 5.44, "Nb": 1.81}, "method": "Learned potentials made this structure. NEP89 quenched the two films, and PET-MAD relaxed them, and then, with every mass set to 25 u, melted the middle of the stack at 5000 K, held it at 3200 K for 4.5 ps, cooled it to 1400 K in 9 ps and then to 100 K, and relaxed it. r²SCAN in our DFT code at 500 eV (PAW, Γ point, dipole correction) then relaxed it for up to 12 steps, towards 0.12 eV/Å. Atoms tagged 0 stayed where the potentials put them, and those tagged 2 moved as one body. The undoped stacks' and crystalline oxides' values were calculated beforehand in our DFT code, with the same PAW files. A threshold shift is the vacuum step of a blank, which is the same stack with a layer of HfO₂, less this stack's. The learned potential is poor for open 4f shells, so it melted Y in place of Ho, and only the DFT relaxation tells the two apart. There Ho is trivalent, with its 4f electrons held in the core, so their levels are left out of the gap.", "check_against_measurements": "This method missed its check: for six elements, differences between mean shifts were 0.32 V off, where 0.25 was allowed and predicting no change gives 0.44. That supports a large change's direction, and not its size. The other quantities are unchecked. No measured shift was compared for Ho. No measured shift was compared for Nb.", "limits": "There is no silicon channel, gate metal or fixed charge, and the layer was put at the interface by hand. The potentials have no explicit long-range electrostatics. PET-MAD's energies favour large dipoles more than r²SCAN's do, so it probably exaggerates differences between layers. The slab's free faces can set its gap. The melt's height is fixed by an assumed volume for each oxide, which the added thickness mostly repeats.", "note": "This is one small glass. Its step scatters from glass to glass by 0.6 to 1.2 V, depending on the layer, so only the mean of many is a prediction. A state's shares are as our DFT code divides it among the atoms, and another division would give other shares.", "caution": "Some of these results are doubtful; see the notes after them.", "zero_of_the_shifts": "The blank only adds HfO₂ to HfO₂, which should shift nothing, yet its vacuum step lies 0.26 ± 0.05 V from that of the stack with no layer, for an unknown cause. So the zero of these shifts is unsure by about that much, and those from the blank were mostly more negative than the measured ones.", "threshold_shift_of_all_cells_V": {"mean": -0.393, "standard_error": 0.077, "cells": 127, "mean_from_the_stack_with_no_layer": -0.137}, "r2SCAN": {"vacuum_step_hafnia_less_silica_eV": -1.088, "slab_gap_eV": 3.808, "highest_filled_state_shares": {"Si": 0.0, "O": 0.96, "Hf": 0.04, "Ho": 0.0, "Nb": 0.0}, "lowest_empty_state_shares": {"Si": 0.0, "O": 0.34, "Hf": 0.03, "Ho": 0.05, "Nb": 0.58}, "threshold_shift_V": -1.054, "largest_force_left_eV_per_angstrom": 0.084, "dopants": {"Ho": {"effective_coordination_number": 5.28, "oxygen_bond_angstrom": 2.239, "share_of_its_oxygens_on_Si": 0.38, "share_of_its_oxygens_on_Hf": 0.58}, "Nb": {"effective_coordination_number": 4.45, "oxygen_bond_angstrom": 1.913, "share_of_its_oxygens_on_Si": 0.0, "share_of_its_oxygens_on_Hf": 0.67}}, "Si_O_Si_bridges": 42, "oxygens_on_one_Si": 12, "O_O_bonds": 0}, "structure_from_the_learned_potentials": {"cell_angstrom": [10.5, 10.5, 29.0], "elements": "Si Si O O O Si O Si Si O O Si O O Si O O O O O O Si O O Si Si Si Si O O O Si O O O O Si O Si O O O O O Si O O O Si O O Si O Si O O Si O O O Si O Si O O O O O Si O Si O Hf O Hf O O O O O O O O O Hf Hf Hf Hf O O O O O O O Hf Hf Hf O O O O O Hf Hf O O O O Hf O Hf O O O Hf O Hf Hf O Hf O O Hf O O O O Hf Hf Hf O Hf O O O O O Hf O Hf O O O Ho Ho O O O O Ho Nb O Nb O Ho O O O O Ho Ho O O O O", "tags": "1101001110111000010010110100001001100010000000110111110001011111001110111111111111212121212221121122212222212222121221221212122121211121211112221111111111111111111111", "positions_angstrom": [[9.422, 5.372, 12.299], [5.713, 7.516, 9.404], [6.332, 1.3, 5.062], [2.349, 7.629, 11.602], [5.314, 8.679, 8.269], [4.929, 1.329, 5.916], [3.036, 0.08, 12.074], [7.678, 3.917, 10.396], [8.632, 10.12, 12.868], [9.841, 3.925, 6.789], [4.02, 2.388, 11.211], [7.578, 2.942, 16.492], [4.601, 4.575, 12.819], [1.359, 10.039, 5.308], [8.41, 9.022, 7.256], [3.289, 8.158, 5.489], [5.456, 6.79, 6.285], [8.251, 5.226, 11.191], [3.045, 9.826, 7.502], [9.927, 9.384, 6.827], [4.445, 6.413, 9.79], [8.284, 3.799, 7.251], [2.235, 1.206, 9.743], [9.246, 1.133, 13.058], [10.483, 0.13, 5.954], [9.818, 7.584, 14.294], [7.74, 1.018, 5.836], [6.879, 6.454, 6.98], [4.402, 2.863, 5.996], [0.426, 1.409, 6.824], [0.42, 2.152, 11.33], [3.821, 6.833, 6.268], [3.861, 0.31, 5.225], [6.094, 3.867, 10.726], [9.692, 3.869, 12.902], [8.003, 7.577, 6.651], [0.567, 2.962, 7.215], [3.082, 6.84, 7.746], [0.704, 1.641, 9.818], [7.867, 2.301, 6.823], [8.279, 9.181, 8.848], [9.19, 0.723, 5.083], [6.716, 6.516, 8.599], [3.444, 5.372, 5.641], [4.472, 10.071, 8.275], [1.948, 3.514, 6.641], [7.623, 2.559, 18.124], [4.427, 0.034, 9.822], [2.856, 9.693, 5.871], [6.292, 3.994, 16.439], [8.363, 2.592, 11.04], [3.271, 5.765, 8.882], [5.978, 7.889, 10.924], [9.551, 2.425, 12.133], [8.104, 3.951, 8.842], [0.556, 2.949, 8.833], [3.469, 4.04, 6.591], [10.284, 0.317, 9.503], [7.447, 10.14, 6.618], [4.396, 2.156, 15.116], [5.162, 3.268, 11.942], [9.508, 9.082, 13.776], [1.153, 6.991, 10.712], [0.212, 6.036, 11.624], [3.98, 4.497, 8.096], [5.157, 0.792, 7.449], [1.892, 5.847, 9.733], [8.854, 9.614, 11.348], [3.44, 0.914, 10.785], [7.414, 4.981, 6.555], [9.559, 9.407, 9.911], [0.162, 8.151, 10.022], [7.741, 6.532, 19.891], [2.451, 7.908, 20.245], [7.728, 1.224, 19.79], [4.264, 2.751, 18.285], [1.804, 0.206, 15.036], [5.937, 5.423, 20.182], [0.885, 7.789, 18.201], [0.923, 7.43, 14.244], [9.228, 2.73, 20.217], [9.513, 0.227, 20.038], [2.455, 9.62, 23.93], [6.099, 7.946, 20.255], [2.453, 2.936, 22.404], [2.45, 3.95, 18.162], [5.952, 8.185, 22.41], [5.947, 0.911, 14.326], [4.203, 6.782, 21.924], [5.984, 2.665, 20.262], [9.454, 9.616, 23.934], [7.703, 9.304, 22.117], [2.452, 1.56, 23.876], [7.732, 10.361, 18.247], [2.208, 2.492, 16.644], [4.205, 0.271, 23.501], [2.47, 9.163, 18.528], [9.502, 3.942, 18.561], [2.454, 6.81, 23.879], [0.703, 9.303, 22.114], [0.706, 6.783, 21.923], [6.056, 9.001, 16.457], [0.703, 4.053, 22.111], [5.953, 2.937, 22.404], [7.704, 0.269, 23.502], [2.451, 4.368, 23.93], [7.702, 6.784, 21.923], [7.654, 5.134, 18.36], [4.202, 1.532, 21.92], [7.704, 5.52, 23.503], [0.706, 1.532, 21.918], [9.454, 2.936, 22.404], [9.457, 7.885, 20.236], [5.955, 4.365, 23.933], [5.794, 0.168, 19.792], [4.203, 5.52, 23.505], [7.705, 1.532, 21.919], [6.144, 9.112, 18.51], [0.704, 5.519, 23.502], [9.454, 6.807, 23.877], [0.788, 1.243, 19.787], [4.204, 4.054, 22.116], [3.723, 0.146, 17.674], [9.454, 8.186, 22.408], [2.564, 0.088, 20.022], [4.207, 9.306, 22.113], [9.454, 1.556, 23.872], [7.115, 10.107, 13.37], [2.455, 8.186, 22.407], [4.137, 1.379, 19.778], [0.704, 0.271, 23.5], [4.03, 7.748, 13.848], [4.201, 6.551, 19.796], [5.512, 6.463, 15.607], [5.953, 9.614, 23.938], [0.86, 10.405, 18.175], [9.454, 4.366, 23.931], [2.43, 5.385, 19.791], [5.872, 4.012, 18.719], [7.301, 1.678, 15.569], [0.733, 6.498, 19.806], [5.955, 1.554, 23.871], [7.704, 4.054, 22.114], [5.951, 6.805, 23.879], [4.448, 6.759, 11.999], [4.444, 4.412, 15.222], [9.434, 7.295, 15.861], [2.492, 2.658, 20.22], [4.354, 5.235, 18.222], [2.67, 5.002, 16.269], [2.351, 9.209, 13.504], [4.584, 8.192, 15.656], [5.994, 2.301, 12.93], [3.071, 1.038, 16.037], [2.823, 8.241, 16.351], [1.244, 6.616, 16.323], [4.402, 10.07, 14.808], [8.974, 6.396, 13.504], [4.317, 8.058, 18.404], [0.639, 2.771, 18.498], [9.532, 9.193, 18.447], [7.586, 6.149, 16.416], [0.565, 5.229, 17.996], [9.521, 5.372, 20.028], [7.663, 7.663, 18.162], [8.87, 3.924, 16.406]]}, "structure_after_r2SCAN": {"cell_angstrom": [10.5, 10.5, 29.0], "elements": "Si Si O O O Si O Si Si O O Si O O Si O O O O O O Si O O Si Si Si Si O O O Si O O O O Si O Si O O O O O Si O O O Si O O Si O Si O O Si O O O Si O Si O O O O O Si O Si O Hf O Hf O O O O O O O O O Hf Hf Hf Hf O O O O O O O Hf Hf Hf O O O O O Hf Hf O O O O Hf O Hf O O O Hf O Hf Hf O Hf O O Hf O O O O Hf Hf Hf O Hf O O O O O Hf O Hf O O O Ho Ho O O O O Ho Nb O Nb O Ho O O O O Ho Ho O O O O", "tags": "1101001110111000010010110100001001100010000000110111110001011111001110111111111111212121212221121122212222212222121221221212122121211121211112221111111111111111111111", "positions_angstrom": [[9.427, 5.409, 12.278], [5.719, 7.521, 9.402], [6.332, 1.3, 5.062], [2.382, 7.666, 11.569], [5.314, 8.679, 8.269], [4.929, 1.329, 5.916], [3.127, 0.142, 12.094], [7.667, 3.968, 10.383], [8.539, 10.16, 12.814], [9.841, 3.925, 6.789], [4.029, 2.452, 11.145], [7.648, 2.963, 16.288], [4.576, 4.656, 12.751], [1.359, 10.039, 5.308], [8.41, 9.022, 7.256], [3.289, 8.158, 5.489], [5.456, 6.79, 6.285], [8.277, 5.274, 11.15], [3.045, 9.826, 7.502], [9.927, 9.384, 6.827], [4.451, 6.426, 9.779], [8.284, 3.799, 7.251], [2.218, 1.204, 9.774], [9.18, 1.157, 13.032], [10.483, 0.13, 5.954], [9.769, 7.669, 14.244], [7.74, 1.018, 5.836], [6.879, 6.454, 6.98], [4.402, 2.863, 5.996], [0.426, 1.409, 6.824], [0.374, 2.166, 11.326], [3.821, 6.833, 6.268], [3.861, 0.31, 5.225], [6.078, 3.978, 10.674], [9.668, 3.904, 12.888], [8.003, 7.577, 6.651], [0.567, 2.962, 7.215], [3.082, 6.84, 7.746], [0.69, 1.646, 9.826], [7.867, 2.301, 6.823], [8.279, 9.181, 8.848], [9.19, 0.723, 5.083], [6.716, 6.516, 8.599], [3.444, 5.372, 5.641], [4.472, 10.071, 8.275], [1.948, 3.514, 6.641], [7.688, 2.584, 17.915], [4.43, 0.06, 9.809], [2.856, 9.693, 5.871], [6.377, 4.033, 16.232], [8.314, 2.635, 11.042], [3.277, 5.768, 8.885], [5.985, 7.901, 10.916], [9.504, 2.455, 12.126], [8.104, 3.951, 8.842], [0.556, 2.949, 8.833], [3.469, 4.04, 6.591], [10.277, 0.325, 9.488], [7.447, 10.14, 6.618], [4.39, 2.229, 14.948], [5.151, 3.356, 11.876], [9.238, 9.136, 13.875], [1.175, 7.012, 10.708], [0.241, 6.065, 11.641], [3.98, 4.497, 8.096], [5.157, 0.792, 7.449], [1.901, 5.849, 9.738], [8.929, 9.585, 11.356], [3.463, 0.955, 10.776], [7.414, 4.981, 6.555], [9.577, 9.403, 9.896], [0.18, 8.149, 9.987], [7.831, 6.558, 19.676], [2.594, 7.952, 20.004], [7.816, 1.253, 19.579], [4.346, 2.799, 18.065], [1.791, 0.321, 14.895], [6.025, 5.453, 19.976], [0.956, 7.826, 18.015], [0.871, 7.612, 14.106], [9.313, 2.749, 19.992], [9.603, 0.242, 19.81], [2.551, 9.646, 23.707], [6.138, 7.976, 20.021], [2.548, 2.961, 22.182], [2.522, 4.005, 17.975], [6.048, 8.21, 22.187], [5.911, 0.973, 14.195], [4.299, 6.807, 21.701], [6.077, 2.69, 20.046], [9.55, 9.642, 23.712], [7.798, 9.329, 21.895], [2.548, 1.585, 23.654], [7.828, 10.391, 18.043], [2.251, 2.594, 16.457], [4.301, 0.296, 23.279], [2.533, 9.21, 18.316], [9.591, 3.974, 18.348], [2.549, 6.836, 23.657], [0.799, 9.329, 21.892], [0.802, 6.808, 21.7], [6.147, 9.112, 16.242], [0.799, 4.079, 21.889], [6.049, 2.962, 22.182], [7.8, 0.295, 23.28], [2.547, 4.394, 23.708], [7.797, 6.809, 21.701], [7.745, 5.155, 18.166], [4.298, 1.558, 21.698], [7.799, 5.545, 23.28], [0.801, 1.557, 21.696], [9.549, 2.961, 22.181], [9.542, 7.919, 20.007], [6.05, 4.39, 23.711], [5.877, 0.2, 19.58], [4.299, 5.545, 23.283], [7.8, 1.557, 21.697], [6.249, 9.164, 18.298], [0.8, 5.545, 23.28], [9.55, 6.832, 23.655], [0.867, 1.271, 19.58], [4.299, 4.08, 21.894], [3.794, 0.224, 17.527], [9.549, 8.211, 22.186], [2.632, 0.122, 19.833], [4.302, 9.332, 21.89], [9.549, 1.581, 23.65], [6.972, 10.187, 13.119], [2.55, 8.212, 22.185], [4.212, 1.403, 19.55], [0.8, 0.296, 23.278], [4.056, 7.772, 13.835], [4.309, 6.593, 19.556], [5.592, 6.52, 15.498], [6.048, 9.639, 23.716], [0.945, 10.444, 17.958], [9.55, 4.392, 23.709], [2.527, 5.44, 19.579], [5.959, 4.036, 18.52], [7.327, 1.684, 15.397], [0.809, 6.525, 19.595], [6.05, 1.58, 23.649], [7.8, 4.08, 21.892], [6.046, 6.831, 23.657], [4.443, 6.817, 11.98], [4.494, 4.471, 15.102], [9.501, 7.296, 15.816], [2.59, 2.696, 20.002], [4.464, 5.28, 18.002], [2.742, 5.116, 16.105], [2.438, 9.258, 13.518], [4.635, 8.222, 15.641], [6.018, 2.434, 12.868], [3.083, 1.105, 15.887], [2.774, 8.378, 16.16], [1.292, 6.693, 16.142], [4.376, 10.128, 14.744], [8.954, 6.437, 13.475], [4.431, 8.062, 18.024], [0.73, 2.82, 18.321], [9.62, 9.219, 18.223], [7.648, 6.152, 16.246], [0.638, 5.273, 17.793], [9.605, 5.397, 19.826], [7.724, 7.692, 17.951], [8.945, 3.939, 16.2]]}, "notes_on_the_results": {"known_limit": "Where our DFT code holds a lanthanide's 4f shell in the core, it uses pslibrary's PAW files with an added f projector. That projector was set by agreement with VASP, so a repeat in VASP isn't wholly independent. "}, "run_times": ["melt and quench of 2 cells with the learned potential PET-MAD, 64 runs (166 atoms): 2,017 to 4,886 s each on 4 vCPUs (AMD EPYC, Intel Xeon).", "r²SCAN relaxation in our DFT code, 128 runs (166 atoms): 128 to 1,450 s each on 16 vCPUs (AMD EPYC, Intel Xeon).", "HSE06 single point in our DFT code, 4 runs (166 atoms): 413 to 630 s each on 16 vCPUs (AMD EPYC)."]}